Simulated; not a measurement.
{"material": "Fm-3m Au(111) on P6₃/mmc C(0001)", "family": "joints between two conductors", "design": {"substrate": "C P6_3/mmc", "film": "Au", "fit": 1}, "method": "One abrupt interface between two stoichiometric slabs in vacuum, at 0 K, with the film strained to the substrate. Indices are on the axes of each space group's standard setting. Each crystal was relaxed beforehand in r²SCAN+rVV10 in VASP. The learned potential PET-MAD ranked its faces and endings, and with D3 chose the arrangement, and but for magnetic metals and some other magnets set the film's thinning and inner displacements and each slab's far face, which DFT holds as they are. r²SCAN+rVV10 in our DFT code (PAW, 480 eV, dipole correction) relaxed up to 6 Å on each side of the interface, and the same atoms of each slab alone, for up to three pairs of endings. The values are those of the pair with the highest work of separation less the cost of its two cuts, which is the potential's less what the bare slabs gain in DFT.", "check_against_measurements": {"summary": "The works were compared with published values for 30 pairs. The 6 pairs of solid elements, whose values rest on estimated surface energies, were 0.27 J/m² off (root mean square), but the 24 of a metal on a carbide, nitride or boride, mostly measured as liquid drops and then raised by 28% (the median by which the solid metals' calculated surface energies exceed their liquids' measured surface tensions), were 1.3 J/m² too high on average, and their differences hardly beat predicting none (1.15 against 1.26 J/m²). The work functions of 41 faces, nearly all of elements, were 0.31 eV off, and 0.11 eV too low on average. Works between other compounds, and the distance, are unchecked. About a fifth of the library was added after this comparison: most of its magnets, ordered alloys and semimetals, every crystal of over 24 atoms, and those with Pr, Nd or a noble gas.", "properties": {"work of separation": {"bar": "missed, with an error in a change of 1.18 J/m², against a bar of 0.45 and 1.44 for predicting no change", "least_change_taken_as_resolved": "1.45 J/m²"}, "contact potential": {"bar": "missed, with an error in a change of 0.41 eV, against a bar of 0.30 and 0.82 for predicting no change", "least_change_taken_as_resolved": "0.45 eV"}}}, "warnings": ["Nothing tests how far the two crystals would react in time, or whether this interface could be grown. Other faces, endings or oxygen contents can give very different values."], "caution": "Some of these results are doubtful; see the notes after them.", "substrate": {"formula": "C", "space_group": "P6_3/mmc", "lattice_lengths_A": [2.456, 2.456, 6.64], "face": "(0001)", "cells_in_the_ending": 1, "outer_planes_before_relaxing": "C₂, C₂ at 3.3 Å", "bare_work_function_eV": 4.3}, "film": {"formula": "Au", "space_group": "Fm-3m", "lattice_lengths_A": [4.112, 4.112, 4.112], "face": "(111)", "cells_in_the_ending": 1, "outer_planes_before_relaxing": "Au, Au at 2.4 Å", "note": "The lattice lengths are the unstrained crystal's, and the bare levels the strained film's.", "bare_work_function_eV": 5.36}, "fit": "3 cells of Au(111) on 4 of C(0001), with [11-2] along [11-20], in 20.9 Å² and 47 atoms; the film is strained by −2.5% and −2.5% in the plane and +3.3% along its normal", "values": {"work_of_separation_J_per_m2": 0.51, "shortest_distance_across_A": 3.44, "contact_potential_eV": 1.05}, "standard_errors": {"contact_potential_eV": 0.08}, "definitions": {"work_of_separation_J_per_m2": "The energy to part the interface into two relaxed slabs, with the film still strained.", "shortest_distance_across_A": "The shortest distance between an atom of the substrate and one of the film.", "contact_potential_eV": "The film's work function less the substrate's, on the bare faces that join.", "standard_errors": "Rough allowances for tied endings, a field in a slab, charge in r²SCAN's bands or a semimetal's gap on the k-mesh. They aren't statistical, and leave out the method's own error."}, "search": ["the learned potential PET-MAD, with D3's dispersion, relaxed 32 placings, and has a work of separation of 0.29 J/m² for this one", "C ends, before relaxing and in one cell of its face, in C₂, C₂ at 3.3 Å"], "other_endings": [], "bonding": "shortest distance across 3.44 Å (Au–C, the film's atom first); contacts within 1.17 times their covalent radii and 0.7 Å of both atoms' shortest: none", "structure": {"cell_A": [[4.912, 0.0, 0.0], [-2.456, 4.254, 0.0], [0.0, 0.0, 38.4]], "symbols": "C C C C C C C C C C C C C C C C C C C C C C C C C C C C C C C C Au Au Au Au Au Au Au Au Au Au Au Au Au Au Au", "substrate_atoms": 32, "positions_from_the_learned_potential_A": [[2.44, 4.25, 7.25], [-0.02, 1.41, 7.25], [2.45, 4.25, 10.75], [1.22, 0.71, 10.75], [0.02, 0.0, 14.23], [0.02, 1.42, 14.23], [-2.42, 4.25, 17.68], [1.26, 0.7, 17.68], [3.66, 2.12, 7.25], [-1.25, 3.54, 7.25], [3.68, 2.12, 10.75], [-0.01, 2.83, 10.75], [-1.21, 2.13, 14.23], [-1.21, 3.55, 14.23], [-1.19, 2.12, 17.68], [0.04, 2.83, 17.68], [-0.02, 4.25, 7.25], [2.44, 1.41, 7.25], [-0.01, 4.25, 10.75], [3.68, 0.71, 10.75], [2.48, 0.0, 14.23], [2.48, 1.42, 14.23], [0.04, 4.25, 17.68], [3.72, 0.7, 17.68], [1.21, 2.12, 7.25], [1.21, 3.54, 7.25], [1.22, 2.12, 10.75], [2.45, 2.83, 10.75], [1.25, 2.13, 14.23], [1.25, 3.55, 14.23], [1.26, 2.12, 17.68], [2.49, 2.83, 17.68], [4.1, 1.23, 31.15], [0.0, 2.65, 28.63], [3.28, 2.66, 26.17], [4.09, 1.24, 23.71], [-0.0, 2.67, 21.2], [1.64, 2.65, 31.15], [2.46, 4.07, 28.63], [0.82, 4.08, 26.17], [1.64, 2.66, 23.71], [2.45, 4.09, 21.19], [-0.81, 4.07, 31.15], [2.46, 1.23, 28.63], [0.82, 1.24, 26.17], [-0.82, 4.08, 23.71], [2.45, 1.25, 21.18]], "relaxed_positions_A": [[2.44, 4.25, 7.25], [-0.02, 1.41, 7.25], [2.45, 4.25, 10.75], [1.22, 0.71, 10.75], [0.01, 0.0, 14.22], [0.01, 1.42, 14.22], [-2.42, 4.24, 17.67], [1.26, 0.69, 17.66], [3.66, 2.12, 7.25], [-1.25, 3.54, 7.25], [3.68, 2.12, 10.75], [-0.01, 2.83, 10.75], [-1.22, 2.13, 14.22], [-1.22, 3.55, 14.22], [-1.2, 2.11, 17.67], [0.04, 2.82, 17.67], [-0.02, 4.25, 7.25], [2.44, 1.41, 7.25], [-0.01, 4.25, 10.75], [3.68, 0.71, 10.75], [2.47, 0.0, 14.22], [2.47, 1.42, 14.22], [0.03, 4.24, 17.67], [3.72, 0.7, 17.67], [1.21, 2.12, 7.25], [1.21, 3.54, 7.25], [1.22, 2.12, 10.75], [2.45, 2.83, 10.75], [1.24, 2.13, 14.22], [1.24, 3.55, 14.22], [1.26, 2.11, 17.67], [2.49, 2.82, 17.67], [4.13, 1.29, 31.01], [0.04, 2.71, 28.49], [3.31, 2.71, 26.03], [4.1, 1.26, 23.61], [-0.01, 2.65, 21.11], [1.68, 2.71, 31.01], [2.49, 4.13, 28.49], [0.85, 4.13, 26.03], [1.64, 2.67, 23.61], [2.45, 4.07, 21.11], [-0.78, 4.13, 31.01], [2.49, 1.29, 28.49], [0.85, 1.3, 26.03], [-0.81, 4.09, 23.61], [2.45, 1.23, 21.12]], "largest_force_eV_per_A": 0.021}, "notes_on_the_results": {"warnings": ["C has few states at its Fermi level, which its faces, strain or doping can therefore move, and it's calculated without spin–orbit coupling. On this k-mesh its slab shows a gap of 0.15 eV, within which that level is unsure, and the standard errors allow half of it."]}, "run_times": ["structure search with the learned potential PET-MAD and D3 (47 atoms): 211 s on 16 vCPUs (AMD EPYC).", "r²SCAN+rVV10 relaxation of a slab in our DFT code, 3 runs (15 to 47 atoms): 17 to 79 s each on 16 vCPUs (AMD EPYC, Intel Xeon).", "r²SCAN+rVV10 single point of a slab in our DFT code, 3 runs (15 to 47 atoms): 35 to 196 s each on 16 vCPUs (AMD EPYC)."]}